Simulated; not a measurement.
{"formula": "Ag4ZnGa4", "space_group": "I4/mmm", "property": "Bader charges", "method": {"name": "r²SCAN, with Bader's analysis of the density", "program": "our DFT code", "known_error": "In our tests on over 100 crystals, our DFT code's and VASP's mean charges of an element differed by 0.01 e in the median, and by about 0.3 e at most, in perchlorates, where our DFT code's match a calculation with all the electrons."}, "notes": ["A Bader charge is not an oxidation state: in a salt it's usually smaller, and in an alloy it also counts how the atoms share the space.", "Our own script averages the atoms' charges, and gives any maximum of the density on a bond between two like atoms of a non-metal or metalloid to those atoms.", "Electrons between the atoms, as in an electride, count as an atom's unless the density has a maximum there."], "structure": {"cell": {"a": 8.687, "c": 3.992}, "sites": [["Ag", "8h", 0.3354, 0.3354, 0], ["Zn", "2a", 0, 0, 0], ["Ga", "8i", 0.3344, 0, 0]], "relaxed_in": "r²SCAN", "starting_structure": "a calculated one from the Alexandria database"}, "values": {"mean_charges_e": {"Ag": -0.15, "Zn": 0.27, "Ga": 0.08}, "mean_basin_volumes_Å3": {"Ag": 17.8, "Zn": 14.1, "Ga": 16.3}}, "ground_state": {"method": "r²SCAN", "program": "our DFT code", "energy_above_hull_meV_per_atom": 83, "magnetic_order": "none"}, "run_times": {"this_property": ["Our DFT code, r²SCAN single point with Bader charges (9 atoms, 648 k-points): 23 s on 4 vCPUs (AMD EPYC)."]}}